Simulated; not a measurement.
{"material": "amorphous Hf₀.₉Si₀.₁O₂ on Ge₇Sn", "family": "amorphous insulators on silicon, germanium and other cubic channels", "design": {"channel": "Ge7Sn", "host": "Hf", "guest": "Si", "share": 0.1, "nitrogen": 0}, "what": "one periodic stack of amorphous Hf₀.₉Si₀.₁O₂ and Ge₇Sn(001), with two interfaces", "formula": "Hf39Sn12Ge76O102Si4", "method": "A stack is periodic, with two abrupt interfaces on Ge₇Sn(001), and has no native oxide, interlayer, hydrogen or fixed charge. The insulator has just enough extra anions to take the electrons of the faces' cut bonds. The channel is an unstrained, ordered cell of eight atoms, and not a random alloy. The insulator was melted and quenched between the faces by the learned potential PET-MAD, with every mass set to 25 u, under restraints that keep the channel whole, its back bonds free of anions, the anions apart and the film unpolarised. Then r²SCAN relaxed it for up to about eight steps at one k-point, with the channel's inner planes held, and lined up the two sides by the potentials at their atoms. The insulator's edges are medians over 6 cells of the glass alone, which PET-MAD quenched and r²SCAN relaxed. They are from PBE0 with 1/ε∞ of exact exchange, in one snapshot of PET-MAD's zero-point and 300 K vibrations. The channel's edges are HSE06's at r²SCAN's lattice, with the valence edge raised as spin–orbit coupling raises r²SCAN's. The code is our DFT code, but for the channel's lattice and spin–orbit shift and the glass's ε∞, which are VASP's.", "check_against_measurements": {"summary": "This method failed its check, against internal photoemission from one group on 12 channels and photoemission from seven groups on silicon. Between channels, a change in the insulator's conduction edge over the channel's valence edge was 0.68 eV off (root mean square), where 0.5 was allowed and predicting no change gives 0.70. A change of insulator was 0.69 eV off for electrons, against 0.64, and 0.87 for holes, against 0.92. Without silica, both were about twice as far off as predicting no change. Against internal photoemission, the conduction edges of insulators other than silica lay 0.5 eV too low on silicon, on average, and 0.5 eV too high on germanium. Barriers for holes were 0.7 eV too high on average, and Al₂O₃'s and HfO₂'s on silicon 0.9 to 2.3 eV too high. Nine of the alloy channels weren't compared, SiGe among them. The channel's gap, which the barrier for electrons subtracts, is unchecked, as are the density, the permittivity and the bonds.", "properties": {}}, "caveats": ["The potential feels no long-range field, and it sets where the ions near the interface end up, and so the interface's dipole. Melting eight pairs again in r²SCAN moved their mean barriers by up to 0.7 eV, and the standard errors leave that out.", "A stack has a gap if r²SCAN gives it over 0.3 eV at its one k-point. The others are averaged in, and the mean is unsound if they are the majority.", "By our own rule, a cell is partly crystallised if its cations' strongest Bragg peak is over half a perfect crystal's. Glassy ones have 0.15 to 0.4 of it, and some lie between.", "The hybrid's gaps of these glasses can miss those of real films by about 2 eV either way. Silica's is 9.9 eV against a measured 8.9 (Afanas'ev and Stesmans, 2000)."], "caution": "Some of these results are doubtful; see the notes after them.", "this_stack": {"electron_barrier_ev": 3.269, "hole_barrier_ev": 3.191, "r2scan_gap_at_one_k_point_ev": 0.152}, "mean_of_all_stacks": {"electron_barrier_ev": 3.35, "hole_barrier_ev": 3.111, "percent_with_a_gap": 70.0}, "partly_crystallised": false, "strongest_bragg_peak_of_the_cations": 0.191, "mean_atom_of_the_channel_faces": {"bonds_to_insulator_anions": 2.125, "bonds_to_insulator_cations": 0.0, "bonds_along_the_face": 0.0, "share_with_under_four_bonds": 0.062}, "largest_force_left_ev_angstrom": 0.314, "quench_ps": 13.8, "structure_from_learned_potential": {"lattice_angstrom": [[11.592, 0.0, 0.0], [0.0, 11.592, 0.0], [0.0, 0.0, 33.054]], "sites_fractional": [["Ge", 0.9787, 0.9689, 0.4408], ["Ge", 0.2502, 0.2817, 0.4406], ["Ge", 0.0051, 0.4863, 0.4334], ["Ge", 0.2727, 0.7959, 0.4444], ["Ge", 0.4964, 0.9834, 0.4486], ["Ge", 0.7847, 0.2903, 0.4495], ["Ge", 0.48, 0.4649, 0.4392], ["Ge", 0.7583, 0.7843, 0.4366], ["Ge", 0.1337, 0.3792, 0.3886], ["Sn", 0.3744, 0.1251, 0.4028], ["Ge", 0.13, 0.8816, 0.3963], ["Sn", 0.3751, 0.6329, 0.4006], ["Ge", 0.6346, 0.3734, 0.3991], ["Sn", 0.8727, 0.1306, 0.4002], ["Ge", 0.62, 0.8878, 0.3948], ["Sn", 0.8724, 0.6317, 0.396], ["Ge", 0.003, 0.252, 0.351], ["Ge", 0.2494, 0.0029, 0.352], ["Ge", 0.0093, 0.756, 0.3517], ["Ge", 0.2548, 0.5075, 0.3496], ["Ge", 0.5066, 0.2509, 0.3543], ["Ge", 0.7472, 0.0037, 0.3515], ["Ge", 0.5044, 0.7547, 0.3522], ["Ge", 0.7459, 0.4972, 0.3516], ["Ge", 0.125, 0.125, 0.3083], ["Ge", 0.375, 0.375, 0.3083], ["Ge", 0.125, 0.625, 0.3083], ["Ge", 0.375, 0.875, 0.3083], ["Ge", 0.625, 0.125, 0.3083], ["Ge", 0.875, 0.375, 0.3083], ["Ge", 0.625, 0.625, 0.3083], ["Ge", 0.875, 0.875, 0.3083], ["Ge", 0.0041, 0.9959, 0.2659], ["Ge", 0.2459, 0.2541, 0.2659], ["Ge", 0.0041, 0.4959, 0.2659], ["Ge", 0.2459, 0.7541, 0.2659], ["Ge", 0.5041, 0.9959, 0.2659], ["Ge", 0.7459, 0.2541, 0.2659], ["Ge", 0.5041, 0.4959, 0.2659], ["Ge", 0.7459, 0.7541, 0.2659], ["Ge", 0.125, 0.375, 0.2206], ["Sn", 0.375, 0.125, 0.2206], ["Ge", 0.125, 0.875, 0.2206], ["Sn", 0.375, 0.625, 0.2206], ["Ge", 0.625, 0.375, 0.2206], ["Sn", 0.875, 0.125, 0.2206], ["Ge", 0.625, 0.875, 0.2206], ["Sn", 0.875, 0.625, 0.2206], ["Ge", 0.0041, 0.2541, 0.1753], ["Ge", 0.2459, 0.9959, 0.1753], ["Ge", 0.0041, 0.7541, 0.1753], ["Ge", 0.2459, 0.4959, 0.1753], ["Ge", 0.5041, 0.2541, 0.1753], ["Ge", 0.7459, 0.9959, 0.1753], ["Ge", 0.5041, 0.7541, 0.1753], ["Ge", 0.7459, 0.4959, 0.1753], ["Ge", 0.125, 0.125, 0.133], ["Ge", 0.375, 0.375, 0.133], ["Ge", 0.125, 0.625, 0.133], ["Ge", 0.375, 0.875, 0.133], ["Ge", 0.625, 0.125, 0.133], ["Ge", 0.875, 0.375, 0.133], ["Ge", 0.625, 0.625, 0.133], ["Ge", 0.875, 0.875, 0.133], ["Ge", 0.0063, 0.994, 0.0889], ["Ge", 0.2444, 0.2549, 0.0876], ["Ge", 0.0023, 0.4977, 0.0903], ["Ge", 0.2589, 0.7415, 0.0898], ["Ge", 0.5061, 0.9951, 0.0903], ["Ge", 0.7369, 0.2613, 0.0922], ["Ge", 0.4993, 0.5024, 0.0871], ["Ge", 0.7382, 0.763, 0.09], ["Ge", 0.1147, 0.3741, 0.0429], ["Sn", 0.3778, 0.1213, 0.0431], ["Ge", 0.1372, 0.8648, 0.0484], ["Sn", 0.398, 0.6452, 0.0326], ["Ge", 0.6092, 0.3648, 0.0434], ["Sn", 0.8618, 0.1281, 0.0488], ["Ge", 0.5998, 0.859, 0.0419], ["Sn", 0.875, 0.636, 0.0473], ["Ge", 0.9577, 0.2756, 0.9984], ["Ge", 0.2477, 0.9816, 0.9979], ["Ge", 0.0316, 0.7371, 0.0014], ["Ge", 0.2176, 0.5049, 0.993], ["Ge", 0.4605, 0.2593, 0.9831], ["Ge", 0.7188, 0.0138, 0.0007], ["Ge", 0.6055, 0.6802, 0.9678], ["Ge", 0.7629, 0.4788, 0.0072], ["O", 0.4694, 0.8379, 0.8821], ["O", 0.2501, 0.6379, 0.5769], ["O", 0.6549, 0.1897, 0.5706], ["O", 0.8848, 0.5335, 0.6299], ["O", 0.8248, 0.794, 0.783], ["O", 0.2745, 0.0505, 0.6394], ["Hf", 0.981, 0.0568, 0.5418], ["Hf", 0.4082, 0.301, 0.677], ["Hf", 0.1735, 0.3276, 0.8189], ["O", 0.4525, 0.6264, 0.8546], ["O", 0.7647, 0.4854, 0.7819], ["O", 0.3317, 0.5907, 0.5017], ["O", 0.2376, 0.6844, 0.6727], ["Hf", 0.5236, 0.4646, 0.6043], ["O", 0.4591, 0.1103, 0.8143], ["O", 0.7664, 0.1148, 0.8944], ["O", 0.7793, 0.6936, 0.5641], ["Hf", 0.6078, 0.7063, 0.8733], ["O", 0.4317, 0.1746, 0.9333], ["Hf", 0.5064, 0.4611, 0.9003], ["O", 0.812, 0.6602, 0.8702], ["O", 0.8727, 0.8974, 0.8891], ["Hf", 0.9926, 0.9952, 0.9391], ["O", 0.5761, 0.034, 0.4905], ["O", 0.51, 0.6173, 0.929], ["Hf", 0.8275, 0.9347, 0.8122], ["O", 0.3511, 0.3973, 0.8878], ["O", 0.1362, 0.3184, 0.8798], ["Si", 0.1506, 0.4134, 0.6911], ["O", 0.5994, 0.2688, 0.7598], ["O", 0.6408, 0.6695, 0.8138], ["O", 0.7656, 0.4267, 0.7064], ["O", 0.7553, 0.3281, 0.9111], ["O", 0.5525, 0.3016, 0.865], ["O", 0.7239, 0.5553, 0.9604], ["O", 0.4761, 0.8254, 0.7962], ["Hf", 0.8093, 0.5046, 0.9073], ["O", 0.1189, 0.0277, 0.5763], ["Hf", 0.2975, 0.7456, 0.6221], ["O", 0.0174, 0.1014, 0.8914], ["O", 0.7092, 0.1142, 0.6881], ["O", 0.8973, 0.443, 0.5417], ["Hf", 0.4357, 0.9802, 0.6392], ["O", 0.0773, 0.5173, 0.4806], ["Hf", 0.9744, 0.1563, 0.7889], ["O", 0.5092, 0.4667, 0.7923], ["Si", 0.4404, 0.5332, 0.5225], ["O", 0.159, 0.4561, 0.6441], ["O", 0.6793, 0.727, 0.4768], ["O", 0.34, 0.9079, 0.5913], ["Hf", 0.9029, 0.5878, 0.5744], ["O", 0.9553, 0.2263, 0.5432], ["O", 0.9225, 0.371, 0.4592], ["O", 0.4059, 0.4345, 0.5555], ["O", 0.8682, 0.8729, 0.4582], ["O", 0.3354, 0.9344, 0.9562], ["Hf", 0.5368, 0.9599, 0.8252], ["O", 0.6706, 0.0196, 0.7912], ["O", 0.8495, 0.2521, 0.7528], ["Hf", 0.6203, 0.2057, 0.9113], ["Hf", 0.6468, 0.0257, 0.5461], ["O", 0.8245, 0.9674, 0.9628], ["Hf", 0.1361, 0.0224, 0.8562], ["O", 0.9921, 0.8117, 0.9568], ["O", 0.7964, 0.2787, 0.6223], ["O", 0.6674, 0.7828, 0.9289], ["Hf", 0.6465, 0.1727, 0.6362], ["O", 0.686, 0.4414, 0.5803], ["O", 0.0309, 0.673, 0.5528], ["Hf", 0.9837, 0.757, 0.8942], ["Hf", 0.0416, 0.3611, 0.5147], ["O", 0.4776, 0.4451, 0.7023], ["Hf", 0.2692, 0.2836, 0.9196], ["Hf", 0.7239, 0.1375, 0.7461], ["Si", 0.2328, 0.6487, 0.7192], ["O", 0.139, 0.4984, 0.8317], ["O", 0.9394, 0.4134, 0.8805], ["O", 0.1741, 0.4387, 0.9441], ["Hf", 0.7561, 0.4388, 0.647], ["O", 0.5783, 0.0234, 0.6086], ["O", 0.1723, 0.6674, 0.8879], ["Hf", 0.8177, 0.6412, 0.8081], ["O", 0.1338, 0.6348, 0.9846], ["Hf", 0.6418, 0.7188, 0.5344], ["Hf", 0.4848, 0.2789, 0.8089], ["Hf", 0.1093, 0.6457, 0.7995], ["Hf", 0.9016, 0.2395, 0.8916], ["O", 0.4421, 0.8085, 0.6569], ["Hf", 0.0972, 0.4996, 0.8936], ["O", 0.1796, 0.7643, 0.4847], ["O", 0.3753, 0.3547, 0.6225], ["O", 0.6831, 0.8772, 0.8522], ["O", 0.1221, 0.0386, 0.9747], ["O", 0.5851, 0.3342, 0.6433], ["Si", 0.2101, 0.9673, 0.6066], ["O", 0.8176, 0.012, 0.5474], ["O", 0.5181, 0.6116, 0.5547], ["O", 0.3989, 0.5759, 0.6297], ["O", 0.96, 0.2004, 0.952], ["O", 0.3883, 0.8816, 0.4652], ["O", 0.0295, 0.0213, 0.4876], ["O", 0.2571, 0.1197, 0.8924], ["O", 0.2839, 0.6894, 0.8104], ["O", 0.536, 0.5002, 0.488], ["Hf", 0.3167, 0.7451, 0.8648], ["O", 0.0407, 0.3271, 0.7798], ["O", 0.3263, 0.3184, 0.7968], ["O", 0.148, 0.4428, 0.5518], ["O", 0.9983, 0.7281, 0.8333], ["O", 0.1454, 0.7199, 0.7467], ["O", 0.0164, 0.3921, 0.7008], ["O", 0.3701, 0.6542, 0.7334], ["O", 0.5855, 0.6226, 0.7349], ["O", 0.9675, 0.5952, 0.919], ["O", 0.4788, 0.1407, 0.6672], ["O", 0.1943, 0.5135, 0.723], ["O", 0.8646, 0.0385, 0.7617], ["Hf", 0.7162, 0.9499, 0.9104], ["O", 0.876, 0.4001, 0.9816], ["O", 0.7416, 0.2744, 0.4994], ["Hf", 0.4717, 0.6533, 0.7894], ["O", 0.5569, 0.0409, 0.8866], ["O", 0.1564, 0.2724, 0.4826], ["Hf", 0.7803, 0.3079, 0.5585], ["O", 0.324, 0.326, 0.9775], ["O", 0.1577, 0.8478, 0.6232], ["O", 0.3696, 0.3685, 0.4562], ["O", 0.2464, 0.3097, 0.6957], ["O", 0.5932, 0.8661, 0.5514], ["O", 0.618, 0.5614, 0.647], ["Hf", 0.166, 0.6287, 0.5202], ["Hf", 0.387, 0.0055, 0.9056], ["O", 0.884, 0.2053, 0.833], ["O", 0.1405, 0.1537, 0.8136], ["O", 0.6347, 0.0782, 0.9608], ["O", 0.9639, 0.567, 0.7764], ["Hf", 0.9125, 0.4161, 0.748], ["O", 0.2871, 0.922, 0.8583], ["O", 0.6548, 0.5238, 0.8788], ["Hf", 0.6231, 0.4518, 0.7478], ["Hf", 0.2589, 0.471, 0.5978], ["Hf", 0.4859, 0.6228, 0.6848], ["O", 0.9964, 0.9875, 0.8186], ["O", 0.0923, 0.8976, 0.8979], ["O", 0.5491, 0.3504, 0.9469]]}, "structure_after_r2scan": {"lattice_angstrom": [[11.592, 0.0, 0.0], [0.0, 11.592, 0.0], [0.0, 0.0, 33.054]], "sites_fractional": [["Ge", 0.9767, 0.9622, 0.4397], ["Ge", 0.249, 0.2798, 0.4391], ["Ge", 0.9988, 0.4793, 0.4321], ["Ge", 0.2685, 0.7896, 0.4435], ["Ge", 0.492, 0.9754, 0.4473], ["Ge", 0.7782, 0.2842, 0.4472], ["Ge", 0.4797, 0.4618, 0.4388], ["Ge", 0.755, 0.7808, 0.4345], ["Ge", 0.1315, 0.3774, 0.3882], ["Sn", 0.3723, 0.1218, 0.4031], ["Ge", 0.1294, 0.8783, 0.396], ["Sn", 0.3738, 0.6285, 0.4011], ["Ge", 0.6329, 0.3725, 0.3983], ["Sn", 0.8724, 0.1254, 0.4003], ["Ge", 0.6182, 0.886, 0.3935], ["Sn", 0.8708, 0.6284, 0.3956], ["Ge", 0.0011, 0.2497, 0.3504], ["Ge", 0.2478, 0.0012, 0.3513], ["Ge", 0.0084, 0.7537, 0.3511], ["Ge", 0.2531, 0.5059, 0.3492], ["Ge", 0.5047, 0.2484, 0.3538], ["Ge", 0.7456, 0.0023, 0.3504], ["Ge", 0.5025, 0.7522, 0.3515], ["Ge", 0.7444, 0.4955, 0.3505], ["Ge", 0.125, 0.125, 0.3083], ["Ge", 0.375, 0.375, 0.3083], ["Ge", 0.125, 0.625, 0.3083], ["Ge", 0.375, 0.875, 0.3083], ["Ge", 0.625, 0.125, 0.3083], ["Ge", 0.875, 0.375, 0.3083], ["Ge", 0.625, 0.625, 0.3083], ["Ge", 0.875, 0.875, 0.3083], ["Ge", 0.0041, 0.9959, 0.2659], ["Ge", 0.2459, 0.2541, 0.2659], ["Ge", 0.0041, 0.4959, 0.2659], ["Ge", 0.2459, 0.7541, 0.2659], ["Ge", 0.5041, 0.9959, 0.2659], ["Ge", 0.7459, 0.2541, 0.2659], ["Ge", 0.5041, 0.4959, 0.2659], ["Ge", 0.7459, 0.7541, 0.2659], ["Ge", 0.125, 0.375, 0.2206], ["Sn", 0.375, 0.125, 0.2206], ["Ge", 0.125, 0.875, 0.2206], ["Sn", 0.375, 0.625, 0.2206], ["Ge", 0.625, 0.375, 0.2206], ["Sn", 0.875, 0.125, 0.2206], ["Ge", 0.625, 0.875, 0.2206], ["Sn", 0.875, 0.625, 0.2206], ["Ge", 0.0041, 0.2541, 0.1753], ["Ge", 0.2459, 0.9959, 0.1753], ["Ge", 0.0041, 0.7541, 0.1753], ["Ge", 0.2459, 0.4959, 0.1753], ["Ge", 0.5041, 0.2541, 0.1753], ["Ge", 0.7459, 0.9959, 0.1753], ["Ge", 0.5041, 0.7541, 0.1753], ["Ge", 0.7459, 0.4959, 0.1753], ["Ge", 0.125, 0.125, 0.133], ["Ge", 0.375, 0.375, 0.133], ["Ge", 0.125, 0.625, 0.133], ["Ge", 0.375, 0.875, 0.133], ["Ge", 0.625, 0.125, 0.133], ["Ge", 0.875, 0.375, 0.133], ["Ge", 0.625, 0.625, 0.133], ["Ge", 0.875, 0.875, 0.133], ["Ge", 0.0029, 0.9929, 0.09], ["Ge", 0.2496, 0.2513, 0.0883], ["Ge", 0.0054, 0.4943, 0.0894], ["Ge", 0.2578, 0.7436, 0.0907], ["Ge", 0.506, 0.9927, 0.0906], ["Ge", 0.7372, 0.2587, 0.0917], ["Ge", 0.5036, 0.5022, 0.0886], ["Ge", 0.7433, 0.7555, 0.0904], ["Ge", 0.1227, 0.3676, 0.0428], ["Sn", 0.3767, 0.1144, 0.0426], ["Ge", 0.1299, 0.862, 0.0508], ["Sn", 0.4097, 0.6522, 0.0371], ["Ge", 0.6128, 0.3695, 0.0441], ["Sn", 0.8497, 0.1127, 0.048], ["Ge", 0.5899, 0.8404, 0.0468], ["Sn", 0.8766, 0.6297, 0.0449], ["Ge", 0.9565, 0.2592, 0.0012], ["Ge", 0.2364, 0.9803, 0.0026], ["Ge", 0.0391, 0.7288, 0.0028], ["Ge", 0.2346, 0.5012, 0.9959], ["Ge", 0.4822, 0.2586, 0.9929], ["Ge", 0.7089, 0.9806, 0.0003], ["Ge", 0.6097, 0.6553, 0.9638], ["Ge", 0.7673, 0.4716, 0.0057], ["O", 0.4367, 0.8173, 0.8897], ["O", 0.2393, 0.6256, 0.5757], ["O", 0.649, 0.1771, 0.5687], ["O", 0.8743, 0.5282, 0.6275], ["O", 0.8368, 0.777, 0.7909], ["O", 0.2686, 0.0406, 0.6383], ["Hf", 0.9743, 0.047, 0.5408], ["Hf", 0.4009, 0.2894, 0.6761], ["Hf", 0.1681, 0.3341, 0.8181], ["O", 0.429, 0.6257, 0.8503], ["O", 0.7492, 0.4701, 0.7809], ["O", 0.322, 0.5784, 0.5007], ["O", 0.2247, 0.6754, 0.6698], ["Hf", 0.5144, 0.4534, 0.6036], ["O", 0.454, 0.1105, 0.8054], ["O", 0.7531, 0.0978, 0.8977], ["O", 0.7661, 0.676, 0.5589], ["Hf", 0.5678, 0.7022, 0.8729], ["O", 0.4277, 0.1523, 0.9376], ["Hf", 0.5802, 0.4238, 0.9028], ["O", 0.8892, 0.6346, 0.8605], ["O", 0.8809, 0.8744, 0.8908], ["Hf", 0.9931, 0.9931, 0.9427], ["O", 0.5725, 0.0235, 0.4895], ["O", 0.5271, 0.5853, 0.9233], ["Hf", 0.8178, 0.9285, 0.8108], ["O", 0.4132, 0.3805, 0.8967], ["O", 0.1851, 0.3356, 0.8786], ["Si", 0.1432, 0.4056, 0.6908], ["O", 0.5899, 0.2636, 0.7572], ["O", 0.6226, 0.6731, 0.8137], ["O", 0.7577, 0.4222, 0.7044], ["O", 0.7499, 0.3472, 0.9053], ["O", 0.5713, 0.2728, 0.8624], ["O", 0.7311, 0.5365, 0.9557], ["O", 0.4502, 0.8184, 0.8017], ["Hf", 0.8405, 0.509, 0.9044], ["O", 0.114, 0.0221, 0.5748], ["Hf", 0.287, 0.7357, 0.6197], ["O", 0.009, 0.1026, 0.8942], ["O", 0.7065, 0.111, 0.6864], ["O", 0.89, 0.4324, 0.5404], ["Hf", 0.4299, 0.9686, 0.6375], ["O", 0.0687, 0.5092, 0.4797], ["Hf", 0.96, 0.1593, 0.7916], ["O", 0.5044, 0.4622, 0.7908], ["Si", 0.4312, 0.5238, 0.5222], ["O", 0.1519, 0.4462, 0.6437], ["O", 0.67, 0.724, 0.4734], ["O", 0.3331, 0.8989, 0.5896], ["Hf", 0.8942, 0.5787, 0.5716], ["O", 0.9464, 0.2157, 0.5405], ["O", 0.9168, 0.363, 0.4572], ["O", 0.3978, 0.423, 0.5545], ["O", 0.8654, 0.8671, 0.4571], ["O", 0.3166, 0.9247, 0.9616], ["Hf", 0.5227, 0.9624, 0.8215], ["O", 0.6594, 0.0058, 0.7868], ["O", 0.8374, 0.2486, 0.7538], ["Hf", 0.5943, 0.162, 0.9112], ["Hf", 0.6418, 0.0121, 0.5451], ["O", 0.8265, 0.9418, 0.9657], ["Hf", 0.1273, 0.0261, 0.8571], ["O", 0.0097, 0.8061, 0.958], ["O", 0.7893, 0.2704, 0.6199], ["O", 0.6635, 0.7624, 0.9258], ["Hf", 0.64, 0.1627, 0.6341], ["O", 0.6748, 0.4293, 0.5785], ["O", 0.0217, 0.6661, 0.5509], ["Hf", 0.0145, 0.7522, 0.895], ["Hf", 0.0347, 0.3503, 0.5126], ["O", 0.4681, 0.4359, 0.7002], ["Hf", 0.3008, 0.2848, 0.9224], ["Hf", 0.7157, 0.1318, 0.7444], ["Si", 0.2215, 0.6437, 0.7167], ["O", 0.1212, 0.5035, 0.8328], ["O", 0.9646, 0.391, 0.8916], ["O", 0.2007, 0.437, 0.9464], ["Hf", 0.7492, 0.4301, 0.6449], ["O", 0.5717, 0.0113, 0.6069], ["O", 0.1868, 0.6609, 0.8944], ["Hf", 0.7902, 0.6198, 0.8104], ["O", 0.1482, 0.629, 0.9905], ["Hf", 0.6283, 0.7051, 0.5302], ["Hf", 0.4829, 0.2779, 0.8079], ["Hf", 0.0938, 0.6485, 0.7965], ["Hf", 0.8826, 0.2301, 0.8949], ["O", 0.4344, 0.7957, 0.6551], ["Hf", 0.1165, 0.4957, 0.8962], ["O", 0.1751, 0.7572, 0.4839], ["O", 0.3666, 0.3432, 0.622], ["O", 0.6721, 0.8787, 0.8525], ["O", 0.11, 0.0448, 0.9817], ["O", 0.5775, 0.3227, 0.6425], ["Si", 0.2039, 0.9597, 0.605], ["O", 0.8126, 0.9993, 0.5472], ["O", 0.5044, 0.6041, 0.5549], ["O", 0.3885, 0.5648, 0.6286], ["O", 0.9302, 0.1787, 0.9561], ["O", 0.3852, 0.8731, 0.4644], ["O", 0.0251, 0.0144, 0.487], ["O", 0.2491, 0.1176, 0.896], ["O", 0.273, 0.6613, 0.8033], ["O", 0.5319, 0.4984, 0.4885], ["Hf", 0.2938, 0.7487, 0.8559], ["O", 0.0257, 0.3292, 0.7815], ["O", 0.3223, 0.3197, 0.7985], ["O", 0.1383, 0.4299, 0.5509], ["O", 0.0883, 0.7711, 0.8374], ["O", 0.1331, 0.717, 0.7431], ["O", 0.0091, 0.3839, 0.7011], ["O", 0.3598, 0.6507, 0.7296], ["O", 0.575, 0.6159, 0.7327], ["O", 0.9868, 0.5918, 0.9247], ["O", 0.4732, 0.1283, 0.6651], ["O", 0.1852, 0.508, 0.7223], ["O", 0.8565, 0.0358, 0.7624], ["Hf", 0.7274, 0.9218, 0.9108], ["O", 0.8804, 0.3861, 0.9847], ["O", 0.7316, 0.2699, 0.4968], ["Hf", 0.4538, 0.643, 0.7873], ["O", 0.5212, 0.0289, 0.8809], ["O", 0.1537, 0.2674, 0.4807], ["Hf", 0.7716, 0.2985, 0.5561], ["O", 0.3533, 0.3323, 0.9815], ["O", 0.1495, 0.8403, 0.6211], ["O", 0.3711, 0.3629, 0.4551], ["O", 0.24, 0.3027, 0.6959], ["O", 0.5892, 0.852, 0.5501], ["O", 0.6096, 0.5507, 0.6455], ["Hf", 0.1572, 0.6204, 0.5186], ["Hf", 0.3642, 0.9898, 0.9086], ["O", 0.8684, 0.2083, 0.8361], ["O", 0.1264, 0.1627, 0.8174], ["O", 0.6226, 0.0216, 0.9569], ["O", 0.9443, 0.5663, 0.7769], ["Hf", 0.9028, 0.4127, 0.7478], ["O", 0.2808, 0.9301, 0.8546], ["O", 0.6889, 0.5425, 0.8717], ["Hf", 0.6121, 0.4442, 0.7437], ["Hf", 0.2496, 0.4583, 0.5967], ["Hf", 0.4776, 0.6182, 0.682], ["O", 0.9792, 0.9948, 0.8222], ["O", 0.1027, 0.9082, 0.9035], ["O", 0.5827, 0.3027, 0.9518]]}, "definitions": "The barrier for holes is the channel's valence edge less the insulator's, and that for electrons is the insulator's conduction edge less the channel's. By our own rule, the glass's valence edge passes over one filled level for every 20 anions, which in oxides usually puts it 0.2 to 0.7 eV under the highest, and with nitrogen can put it further. Its conduction edge passes over up to as many empty levels that are spread over fewer than ten atoms.", "notes_on_the_results": {"caveats": ["The channel has next to no gap in this calculation, and any that the real one has would lower the barrier for electrons."]}, "run_times": ["r²SCAN and HSE06 on the channel's crystal in our DFT code (8 atoms): 55 s on 16 vCPUs (Intel Xeon).", "melt, quench and vibrations of the glass with PET-MAD, 6 runs (99 atoms): 1,576 to 2,757 s each on 4 vCPUs (AMD EPYC).", "r²SCAN relaxation of the glass in our DFT code, 6 runs (99 atoms): 158 to 299 s each on 16 vCPUs (AMD EPYC, Intel Xeon).", "levels of the glass in our DFT code, once with HSE06 and twice with dielectric-dependent PBE0, 6 runs (99 atoms): 419 to 753 s each on 16 vCPUs (AMD EPYC, Intel Xeon).", "melt and quench of the insulator on the channel with PET-MAD, 10 runs (233 atoms): 817 to 1,363 s each on 16 vCPUs (AMD EPYC, Intel Xeon).", "r²SCAN relaxation of the stack in our DFT code, 10 runs (233 atoms): 381 to 1,244 s each on 16 vCPUs (AMD EPYC, Intel Xeon)."]}